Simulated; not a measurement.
{"formula": "C12H8CdN4O2", "space_group": "P2_1/c", "property": "Bader charges", "method": {"name": "r²SCAN+rVV10, with Bader's analysis of the density", "program": "our DFT code", "known_error": "In our tests on over 100 crystals, our DFT code's and VASP's mean charges of an element differed by 0.01 e in the median, and by about 0.3 e at most, in perchlorates, where our DFT code's match a calculation with all the electrons."}, "notes": ["Sites are numbered by element in the order of the structure's list, and are given only where an element's atoms differ by 0.05 e or more.", "A Bader charge is not an oxidation state: in a salt it's usually smaller, and in an alloy it also counts how the atoms share the space.", "Our own script averages the atoms' charges, and gives any maximum of the density on a bond between two like atoms of a non-metal or metalloid to those atoms.", "The remaining notes are on the crystal's structure and ground state.", "The gap in r²SCAN+rVV10 is typically 20 to 30% too narrow, by our tests."], "caution": "The crystal's structure or ground state is in some doubt; see the notes after the results.", "values": {"mean_charges_e": {"Cd": 1.31, "C": 0.41, "O": -1.24, "N": -1.1, "H": 0.08}, "charges_of_unlike_sites_e": {"C1": 0.54, "C2": -0.02, "C3": 0.54, "C4": -0.02, "C5": -0.02, "C6": 1.45, "N1": -1.32, "N2": -0.88}, "mean_basin_volumes_Å3": {"Cd": 15.0, "C": 9.9, "O": 16.5, "N": 13.2, "H": 6.7}}, "structure": {"cell": {"a": 5.26, "b": 10.531, "c": 10.496, "beta": 87.57}, "sites": [["Cd", "2a", 0, 0, 0], ["C", "4e", 0.0895, 0.2356, 0.1833], ["C", "4e", 0.2263, 0.1809, 0.7556], ["C", "4e", 0.2573, 0.0631, 0.2837], ["C", "4e", 0.3877, 0.2291, 0.8457], ["C", "4e", 0.4055, 0.1394, 0.3582], ["C", "4e", 0.4568, 0.644, 0.576], ["O", "4e", 0.2296, 0.6767, 0.556], ["N", "4e", 0.1023, 0.1094, 0.197], ["N", "4e", 0.4266, 0.0387, 0.9635], ["H", "4e", 0.0342, 0.7313, 0.89], ["H", "4e", 0.2094, 0.0793, 0.742], ["H", "4e", 0.2636, 0.5396, 0.7923], ["H", "4e", 0.4662, 0.5986, 0.0749]], "relaxed_in": "r²SCAN+rVV10", "starting_structure": "a measured one from the Crystallography Open Database"}, "ground_state": {"method": "r²SCAN+rVV10", "program": "our DFT code", "energy_above_hull_meV_per_atom": 232, "magnetic_order": "none"}, "notes_on_the_results": {"notes": ["The basins leave out 6% of the cell, where the density is under 0.001 electrons per bohr³.", "The remaining notes are on the crystal's structure and ground state.", "Its volume ends 5% smaller than in the measured structure from which it began."]}, "run_times": {"this_property": ["Our DFT code, r²SCAN+rVV10 single point with Bader charges (54 atoms, 72 k-points): 39 s on 16 vCPUs (AMD EPYC)."]}}